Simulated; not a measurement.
{"formula": "CuScOS", "space_group": "P4/nmm", "property": "band gap", "method": {"name": "HSE06, without phonons or spin–orbit coupling, but for the values that name the coupling", "program": "dft", "known_error": "In our tests on 80 compounds of Cu or Ag, HSE06 missed the measured gap by 0.35 eV on average, and was usually too narrow."}, "structure": {"origin_choice": 2, "cell": {"a": 3.625, "c": 8.269}, "sites": [["Cu", "2a", 0.75, 0.25, 0], ["Sc", "2c", 0.25, 0.25, 0.3764], ["O", "2b", 0.75, 0.25, 0.5], ["S", "2c", 0.25, 0.25, 0.8123]], "relaxed_in": "r²SCAN", "starting_structure": "a calculated one from the Open Quantum Materials Database"}, "values": {"band_gap_eV": 2.66, "gap_type": "direct", "valence_top_at": "Γ", "conduction_bottom_at": "Γ", "least_direct_gap_eV": 2.66, "band_gap_with_spin_orbit_eV": 2.65}, "ground_state": {"method": "r²SCAN", "program": "dft", "energy_above_hull_meV_per_atom": 82, "band_gap_eV": 1.83, "magnetic_order": "none"}, "notes_on_the_results": {"notes": ["The gap with spin–orbit coupling is HSE06's, less the 0.01 eV that the coupling takes from the gap in r²SCAN on this structure."]}, "run_times": {"this_property": ["HSE06 single point with band energies (8 atoms, 147 k-points, bands at 5 k-points): 17 s on 16 vCPUs (Intel Xeon).", "r²SCAN+SOC single point with band energies (8 atoms, 100 k-points, with a search for the band edges over many further k-points): 7 s on 16 vCPUs (Intel Xeon).", "Together these used 6.4 vCPU-minutes.", "Of these, the runs added for a study of the band edges with spin–orbit coupling (methods run: r²SCAN+SOC) used 1.9 vCPU-minutes.", "A calculation may also rest on runs that weren't added for it."]}}